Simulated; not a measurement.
{"formula": "BaCu6Ge2S8", "space_group": "Pbcm", "property": "point defect", "of": {"defect": "La on Ba's site"}, "method": {"name": "r²SCAN supercell at one k-point, searched from several starting structures in PBEsol, corrected for its size, and set against HSE06's band edges", "program": "VASP 6.6.1, with our DFT code for the band edges and the permittivity, and pydefect 0.10.1 for the correction"}, "notes": ["Charges from +1 to −3 were calculated, in a supercell of 136 atoms whose images lie 12.2 Å apart. There, at one mean-value k-point, away from Γ, VASP relaxed 20 defect structures with PBEsol, and then, with r²SCAN, the best at each charge that the defect held. A relaxation stops, often at its first step in the second functional, once it is predicted to gain under 4 meV more in the first or 8 meV in the second, and that gain is counted. One that runs out of steps may have up to 50 meV left. The size correction (after Kumagai and Oba) uses a static permittivity of 11.2 to 12.6 by axis.", "Where La has a partly filled d or f shell, its levels are less sure, since r²SCAN misplaces such a shell.", "This La has its usual valence at a charge of +1, so at −1 and −3 the last electrons may be trapped on the host's atoms beside it. Only the nearest neighbours are listed, so longer bonds may be left out.", "The remaining notes are on the crystal's structure and ground state.", "r²SCAN puts Cu's and Ag's filled d levels too high, so such a compound's gap is typically 0.6 to 1.1 eV too narrow, and can close."], "caution": "Some of these results are doubtful; see the notes after them.", "values": {"host_band_gap_eV": 2.09, "stable_charges": [1, -1], "further_charges_may_be_stable": true, "transition_levels": [{"charges": "+1/-1", "above_valence_band_eV": 1.65, "below_conduction_band_eV": 0.44}], "formation_energy_with_fermi_level_at_valence_band_top_eV": {"+1": -0.17, "0": 1.57, "-1": 3.13}, "formation_energy_with_fermi_level_in_mid_gap_eV": 0.87, "growth_for_these_energies": {"favours_the_defect": "most", "chemical_potentials_from_elements_at_0_K_eV": {"La": -5.22, "Ba": -4.32}, "in_equilibrium_with": ["the phases into which the crystal would decompose, in its place", "elemental Cu", "elemental Ge", "solid Cu₃GeS₄ from Alexandria", "solid BaCu₂GeS₄ from the Materials Project", "solid La₃CuGeS₇ from the Materials Project"]}}, "structure": {"cell": {"a": 6.109, "b": 11.979, "c": 17.485}, "sites": [["Ba", "4d", 0.0693, 0.2281, 0.25], ["Cu", "8e", 0.0517, 0.0042, 0.6285], ["Cu", "8e", 0.4424, 0.5926, 0.5469], ["Cu", "8e", 0.4924, 0.2059, 0.1247], ["Ge", "4c", 0.0082, 0.25, 0], ["Ge", "4d", 0.4566, 0.9573, 0.25], ["S", "4d", 0.1903, 0.4962, 0.25], ["S", "4d", 0.4219, 0.7716, 0.25], ["S", "8e", 0.2251, 0.63, 0.0556], ["S", "8e", 0.2285, 0.1656, 0.584], ["S", "8e", 0.3128, 0.0269, 0.1404]], "relaxed_in": "r²SCAN", "starting_structure": "a calculated one from the Materials Project"}, "ground_state": {"method": "r²SCAN", "program": "our DFT code", "energy_above_hull_meV_per_atom": 24, "magnetic_order": "none"}, "notes_on_the_results": {"notes": ["Aligned by the mean electrostatic potential, HSE06's valence-band top lies 0.71 eV below r²SCAN's, and its conduction-band bottom 0.17 eV above r²SCAN's, whose gap is 1.21 eV with the supercell's settings. Unless it is said below, a deep level stays put while those edges move, so its depth changes by that edge's shift.", "The level (+1/−1) takes more than one electron at once, but there the charge 0 lies 0.09 eV higher, so near that a negative U isn't shown.", "At a charge of +1, it has 8 S at 2.98 to 3.27 Å and 4 Cu at 3.30 to 3.54 Å, where Ba had 8 S at 3.05 to 3.42 Å and 4 Cu at 3.40 to 3.58 Å. At a charge of −1, it has 6 S at 2.72 to 3.18 Å and 4 Cu at 3.38 to 3.66 Å, where Ba had 8 S at 3.05 to 3.42 Å and 4 Cu at 3.40 to 3.58 Å (of which 2 S are now 3.73 Å away), and one S atom has moved 1.0 Å off its site. At a charge of −3, it has 6 S at 2.73 to 3.17 Å and 4 Cu at 3.37 to 3.68 Å, where Ba had 8 S at 3.05 to 3.42 Å and 4 Cu at 3.40 to 3.58 Å (of which 2 S are now 3.74 Å away), and one S atom has moved 1.0 Å off its site.", "These energies put the crystal 24 meV per atom above its competing phases of other formulas, which is within the functional's error, so it is taken as level with them, which narrows the chemical potentials' range or fixes them.", "At a charge of −1 the defect can capture a hole from the valence-band top, which frees 1.56 eV. Its luminescence isn't settled, since with the atoms held the charge of 0 didn't stay on the defect, so these numbers are only for information. The atoms then move, by 8.9 amu^½ Å in mass-weighted distance, and give 0.73 eV to phonons, so the emission peaks at 0.83 eV. Of that relaxation, 0.03 eV is the correction for the cell's size, mostly for the ions' polarisation beyond it. The motion and its forces are only those within the cell. By the forces that set off that motion, the phonons' mean energy is 9 meV, and so the Huang–Rhys factor is 77. That makes the band 0.20 eV wide at half its height in the cold, and 0.46 eV at 300 K. The two states' parabolas cross 0.24 eV up, which is the classical barrier to capture without light. Any error in HSE06's gap passes into these energies. This capture is at the level (0/−1), 1.56 eV above the valence-band top and 0.53 eV below the conduction-band bottom. That isn't among the levels above, since the state at a charge of 0 misses being stable by 0.09 eV where it comes nearest. In that state, with one unpaired electron and 67% of the atoms' spin on one Ge and three S, it has 8 S at 2.82 to 3.38 Å and 4 Cu at 3.28 to 3.63 Å, where Ba had 8 S at 3.05 to 3.42 Å and 4 Cu at 3.40 to 3.58 Å.", "These further numbers aren't settled. At a charge of 0 the search for a trapped electron found one that is bound by 0.41 eV, but only 20% of it lies on its leading atom. The distortion that traps the electron costs 0.47 eV, so that its light would peak at 1.21 eV.", "At a charge of −3, but for the move of the conduction-band bottom to HSE06's, electrons are bound hardly more deeply than in the perfect crystal, if at all, and may lie on the host. So that charge isn't counted. Whether a charge more negative than −1 is stable isn't known, since that turns on an energy that this method can't give.", "These numbers aren't settled, and are only for information. With the Fermi level at the valence-band top, the formation energy came out at 5.25 eV at a charge of −2 and 7.08 eV at −3. Counted from the valence-band top, the runs put the level (−1/−3) at 1.98 eV.", "With the Fermi level less than 0.17 eV above the valence-band top its energy is below zero, so it would form until it had pushed the Fermi level back."], "on_the_method": {"known_error": "Twenty donors' levels were 0.15 eV from measured ones on average, but the seven deeper than 0.1 eV were 0.4 off and the worst 1.4; formation energies were 0.5 eV off for Schottky and Frenkel pairs, nearly all in halides, and a like calculation of neutral oxygen vacancies was 0.8 eV off."}}, "run_times": {"this_property": ["Our DFT code, r²SCAN single point (68 atoms, 8 k-points): 21 s on 16 vCPUs (AMD EPYC).", "Our DFT code, HSE06 single point with band energies (68 atoms, 4 k-points, bands at 3 k-points): 11 min on 32 vCPUs (AMD EPYC).", "Our DFT code, r²SCAN single point with band energies (68 atoms, 20 k-points, bands at 4 k-points): 33 s on 16 vCPUs (AMD EPYC).", "Our DFT code, r²SCAN DFPT Γ-point phonons, permittivity and Born charges with their ground state (68 atoms, 24 k-points, further k-points of its own for the field's response): 22 min on 16 vCPUs (AMD EPYC).", "pydefect, finite-size charge corrections, 28 runs: 2 to 6 s each on 4 vCPUs, summing to 74 s.", "Its runs, timed or not, include those on the perfect crystal, and any on an element, but not those behind its hull of competing phases."]}}